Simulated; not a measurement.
{"formula": "C8H4Br2O2", "space_group": "C2/c", "property": "Bader charges", "method": {"name": "r²SCAN+rVV10, with Bader's analysis of the density", "program": "our DFT code", "known_error": "In our tests on over 100 crystals, our DFT code's and VASP's mean charges of an element differed by 0.01 e in the median, and by about 0.3 e at most, in perchlorates, where our DFT code's match a calculation with all the electrons."}, "notes": ["Sites are numbered by element in the order of the structure's list, and are given only where an element's atoms differ by 0.05 e or more.", "A Bader charge is not an oxidation state: in a salt it's usually smaller, and in an alloy it also counts how the atoms share the space.", "Our own script averages the atoms' charges, and gives any maximum of the density on a bond between two like atoms of a non-metal or metalloid to those atoms.", "The remaining notes are on the crystal's structure and ground state.", "In a crystal of molecules, the gap in r²SCAN+rVV10 was typically 35 to 45% narrower than by G₀W₀ in our tests."], "structure": {"cell": {"a": 17.2, "b": 3.794, "c": 13.747, "beta": 115.36}, "sites": [["C", "8f", 0.009, 0.223, 0.3897], ["C", "8f", 0.0283, 0.3187, 0.307], ["C", "8f", 0.1165, 0.4304, 0.3587], ["C", "8f", 0.1436, 0.3963, 0.4665], ["H", "8f", 0.0482, 0.1177, 0.1075], ["H", "8f", 0.2031, 0.4525, 0.5353], ["O", "8f", 0.0779, 0.2686, 0.4862], ["Br", "8f", 0.1825, 0.3945, 0.7909]], "relaxed_in": "r²SCAN+rVV10", "starting_structure": "a measured one from the Crystallography Open Database"}, "values": {"mean_charges_e": {"C": 0.23, "H": 0.14, "O": -1.15, "Br": -0.05}, "charges_of_unlike_sites_e": {"C1": 0.45, "C2": 0.06, "C3": -0.07, "C4": 0.47}, "mean_basin_volumes_Å3": {"C": 10.2, "H": 5.9, "O": 14.9, "Br": 33.6}}, "ground_state": {"method": "r²SCAN+rVV10", "program": "our DFT code", "energy_above_hull_meV_per_atom": 384, "magnetic_order": "none"}, "run_times": {"this_property": ["Our DFT code, r²SCAN+rVV10 single point with Bader charges (32 atoms, 120 k-points): 19 s on 16 vCPUs (AMD EPYC)."]}}